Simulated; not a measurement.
{"material": "Ag(001) on MoO₂(010) (tugarinovite structure)", "family": "metal films on metallic oxides", "design": {"metal": "Ag(001)", "substrate": "MoO2(010)"}, "interface": "Ag(001) on MoO₂(010) (tugarinovite structure)", "metal_structure": "fcc", "model": "A clean film on a clean face, at 0 K. It is strained to a common cell with at least six of its atoms to a layer, and never to a smaller one or a multiple of that, even where the two lattices match, so it usually meets the face at many different sites. The work of adhesion is the work to part them, or twice the metal's surface energy if that is less. The contact angle follows from it by the Young–Dupré equation.", "method": "r²SCAN+rVV10 with PAW at 450 eV, in the DFT code. The learned potential PET-MAD searched for the face's reconstruction and the film's placing, and DFT relaxed the lowest that it found, with the ceramic's lower half held and the film's outer layers rigid. There is no dipole correction. Each material's crystal and surface energy, and an insulator's band edges, were calculated once beforehand, and aren't among this design's timed runs.", "check_against_measurements": {"summary": "No measurement of wetting was found for these crystals, so the values are unchecked. On insulating oxides and halides, the same method's changes were 0.73 J/m² off, against 0.84 for predicting none.", "properties": {}}, "known_limit": "There is no Hubbard U, and no spin unless the metal is a magnet, so the oxide's metal ions at the cut face may be poorly described.", "work_of_adhesion_J_per_m2": 0.81, "work_to_part_J_per_m2": 0.81, "work_to_part_before_sides_relax_J_per_m2": 0.87, "work_to_part_by_PET_MAD_J_per_m2": 0.36, "given_back_as_sides_relax_J_per_m2": {"film": 0.01, "ceramic": 0.05}, "contact_angle_degrees": 112, "metal_surface_energy_J_per_m2": 1.29, "ceramic_surface_energy_mean_of_both_faces_J_per_m2": 2.05, "first_layer_above_highest_ceramic_atom_angstrom": 2.14, "first_layer_to_nearest_ceramic_atom": {"Ag–O": {"least_angstrom": 2.29, "mean_angstrom": 2.66, "film_atoms": 10, "film_atoms_near_the_least": 6, "near_means_within_angstrom": 0.35}, "Ag–Mo": {"least_angstrom": 3.56, "mean_angstrom": 3.86, "film_atoms": 10, "film_atoms_near_the_least": 7, "near_means_within_angstrom": 0.35}}, "in_the_top_angstrom_of_a_cell_of_the_bare_face": "2 O", "area_angstrom2": 80.6, "film_principal_strains": [-0.0051, -0.0248], "angle_as_laid_between_film_shortest_in_plane_bond_and_face_shortest_repeat_degrees": 30.4, "k_mesh": [5, 2, 1], "crystals": ["MoO₂ is indexed in P21/c, with a = 5.522 Å, b = 4.864 Å, c = 5.625 Å, β = 120.2°, as DFT relaxed it. It started from the Materials Project's entry mp-559140, which PET-MAD relaxed first."], "structure_relaxed_by_PET_MAD": {"cell_angstrom": [[-5.625, 0.0, 0.0], [2.699, -14.323, 0.0], [0.0, 0.0, 29.428]], "elements": ["O", "O", "O", "O", "O", "O", "Mo", "Mo", "Mo", "Mo", "Mo", "Mo", "O", "O", "O", "O", "O", "O", "O", "O", "O", "O", "O", "O", "Mo", "Mo", "Mo", "Mo", "Mo", "Mo", "O", "O", "O", "O", "O", "O", "O", "O", "O", "O", "O", "O", "Mo", "Mo", "Mo", "Mo", "Mo", "Mo", "O", "O", "O", "O", "O", "O", "O", "O", "O", "O", "O", "O", "Mo", "Mo", "Mo", "Mo", "Mo", "Mo", "O", "O", "O", "O", "O", "O", "Ag", "Ag", "Ag", "Ag", "Ag", "Ag", "Ag", "Ag", "Ag", "Ag", "Ag", "Ag", "Ag", "Ag", "Ag", "Ag", "Ag", "Ag", "Ag", "Ag", "Ag", "Ag", "Ag", "Ag", "Ag", "Ag", "Ag", "Ag", "Ag", "Ag", "Ag", "Ag", "Ag", "Ag", "Ag", "Ag", "Ag", "Ag", "Ag", "Ag"], "positions_angstrom": [[-1.363, -11.894, 5.5], [-1.287, -2.346, 5.5], [-4.137, -7.12, 5.5], [-0.783, -9.082, 5.949], [1.991, -13.856, 5.949], [-3.558, -4.307, 5.949], [0.717, -8.257, 6.766], [-2.133, -13.031, 6.766], [-2.057, -3.482, 6.766], [-0.931, -10.72, 6.934], [-0.855, -1.171, 6.934], [-3.706, -5.946, 6.934], [0.816, -10.129, 7.657], [-4.733, -0.58, 7.657], [-1.958, -5.354, 7.657], [-3.249, -7.668, 7.828], [-0.474, -12.443, 7.828], [-0.398, -2.894, 7.828], [-3.265, -12.482, 8.226], [-3.189, -2.933, 8.226], [-0.414, -7.707, 8.226], [-2.091, -10.074, 8.269], [-2.015, -0.525, 8.269], [0.76, -5.299, 8.269], [1.898, -10.847, 9.26], [-3.651, -1.298, 9.26], [-0.876, -6.073, 9.26], [-2.044, -8.239, 9.29], [0.731, -13.014, 9.29], [-4.818, -3.465, 9.29], [-3.716, -9.022, 10.223], [-0.942, -13.796, 10.223], [-0.866, -4.247, 10.223], [-2.472, -6.62, 10.324], [0.303, -11.395, 10.324], [-5.246, -1.846, 10.324], [-2.526, -11.403, 10.675], [-2.448, -1.855, 10.669], [0.325, -6.63, 10.671], [-0.909, -9.013, 10.77], [1.868, -13.785, 10.769], [-3.683, -4.239, 10.766], [0.772, -8.266, 11.663], [-2.078, -13.04, 11.664], [-2.001, -3.492, 11.656], [-0.928, -10.842, 11.725], [-0.85, -1.294, 11.718], [-3.702, -6.07, 11.718], [0.746, -10.088, 12.742], [-4.802, -0.54, 12.743], [-2.028, -5.313, 12.73], [-3.276, -7.694, 12.823], [-0.506, -12.469, 12.834], [-0.424, -2.922, 12.814], [2.37, -12.498, 13.255], [-3.173, -2.956, 13.241], [-0.403, -7.717, 13.244], [-2.022, -10.089, 13.262], [-1.947, -0.548, 13.239], [0.835, -5.321, 13.25], [1.882, -10.768, 14.063], [-3.658, -1.236, 14.05], [-0.891, -5.988, 14.051], [-2.096, -8.242, 14.147], [0.679, -13.038, 14.142], [-4.874, -3.483, 14.14], [-3.358, -9.268, 15.3], [-0.534, -14.112, 15.319], [-0.509, -4.489, 15.297], [-1.608, -6.98, 15.566], [1.129, -11.765, 15.56], [-4.353, -2.263, 15.567], [-0.893, -3.27, 17.602], [-0.92, -6.105, 17.693], [-0.94, -8.966, 17.711], [-0.965, -11.78, 17.707], [-0.987, -14.612, 17.612], [-3.689, -3.211, 17.677], [-3.739, -6.076, 17.736], [1.861, -8.96, 17.591], [1.87, -11.86, 17.732], [1.828, -14.722, 17.719], [0.53, -1.796, 19.737], [0.49, -4.65, 19.748], [0.481, -7.534, 19.746], [0.466, -10.378, 19.761], [0.431, -13.262, 19.771], [-2.293, -1.801, 19.731], [-2.308, -4.644, 19.747], [-2.345, -7.532, 19.765], [-2.371, -10.383, 19.754], [-2.368, -13.262, 19.757], [-0.896, -3.226, 21.89], [-0.919, -6.091, 21.89], [-0.942, -8.956, 21.89], [-0.964, -11.82, 21.89], [-0.987, -14.685, 21.89], [-3.708, -3.226, 21.89], [-3.731, -6.091, 21.89], [1.871, -8.956, 21.89], [1.848, -11.82, 21.89], [1.826, -14.685, 21.89], [0.522, -1.794, 23.928], [0.499, -4.659, 23.928], [0.476, -7.523, 23.928], [0.454, -10.388, 23.928], [0.431, -13.253, 23.928], [-2.291, -1.794, 23.928], [-2.314, -4.659, 23.928], [-2.336, -7.523, 23.928], [-2.359, -10.388, 23.928], [-2.382, -13.253, 23.928]]}, "structure_relaxed_by_DFT": {"cell_angstrom": [[-5.625, 0.0, 0.0], [2.699, -14.323, 0.0], [0.0, 0.0, 29.428]], "elements": ["O", "O", "O", "O", "O", "O", "Mo", "Mo", "Mo", "Mo", "Mo", "Mo", "O", "O", "O", "O", "O", "O", "O", "O", "O", "O", "O", "O", "Mo", "Mo", "Mo", "Mo", "Mo", "Mo", "O", "O", "O", "O", "O", "O", "O", "O", "O", "O", "O", "O", "Mo", "Mo", "Mo", "Mo", "Mo", "Mo", "O", "O", "O", "O", "O", "O", "O", "O", "O", "O", "O", "O", "Mo", "Mo", "Mo", "Mo", "Mo", "Mo", "O", "O", "O", "O", "O", "O", "Ag", "Ag", "Ag", "Ag", "Ag", "Ag", "Ag", "Ag", "Ag", "Ag", "Ag", "Ag", "Ag", "Ag", "Ag", "Ag", "Ag", "Ag", "Ag", "Ag", "Ag", "Ag", "Ag", "Ag", "Ag", "Ag", "Ag", "Ag", "Ag", "Ag", "Ag", "Ag", "Ag", "Ag", "Ag", "Ag", "Ag", "Ag", "Ag", "Ag"], "positions_angstrom": [[-1.363, -11.894, 5.5], [-1.287, -2.346, 5.5], [-4.137, -7.12, 5.5], [-0.783, -9.082, 5.949], [1.991, -13.856, 5.949], [-3.558, -4.307, 5.949], [0.717, -8.257, 6.766], [-2.133, -13.031, 6.766], [-2.057, -3.482, 6.766], [-0.931, -10.72, 6.934], [-0.855, -1.171, 6.934], [-3.706, -5.946, 6.934], [0.816, -10.129, 7.657], [-4.733, -0.58, 7.657], [-1.958, -5.354, 7.657], [-3.249, -7.668, 7.828], [-0.474, -12.443, 7.828], [-0.398, -2.894, 7.828], [-3.265, -12.482, 8.226], [-3.189, -2.933, 8.226], [-0.414, -7.707, 8.226], [-2.091, -10.074, 8.269], [-2.015, -0.525, 8.269], [0.76, -5.299, 8.269], [1.898, -10.847, 9.26], [-3.651, -1.298, 9.26], [-0.876, -6.073, 9.26], [-2.044, -8.239, 9.29], [0.731, -13.014, 9.29], [-4.818, -3.465, 9.29], [-3.716, -9.022, 10.223], [-0.942, -13.796, 10.223], [-0.866, -4.247, 10.223], [-2.472, -6.62, 10.324], [0.303, -11.395, 10.324], [-5.246, -1.846, 10.324], [-2.533, -11.389, 10.7], [-2.457, -1.838, 10.698], [0.316, -6.613, 10.699], [-0.928, -9.021, 10.791], [1.848, -13.796, 10.789], [-3.702, -4.246, 10.787], [0.767, -8.256, 11.665], [-2.083, -13.033, 11.668], [-2.005, -3.482, 11.66], [-0.905, -10.874, 11.719], [-0.827, -1.323, 11.715], [-3.68, -6.098, 11.714], [0.805, -10.075, 12.714], [-4.746, -0.529, 12.722], [-1.968, -5.301, 12.706], [-3.238, -7.763, 12.769], [-0.469, -12.54, 12.779], [-0.388, -2.989, 12.771], [2.39, -12.514, 13.318], [-3.149, -2.973, 13.306], [-0.375, -7.738, 13.326], [-1.871, -10.22, 13.376], [-1.796, -0.679, 13.363], [0.988, -5.452, 13.381], [1.96, -10.724, 14.028], [-3.58, -1.193, 14.028], [-0.814, -5.944, 14.022], [-2.125, -8.372, 14.095], [0.651, -13.16, 14.101], [-4.895, -3.61, 14.093], [-3.168, -9.412, 15.41], [-0.366, -14.232, 15.417], [-0.34, -4.626, 15.415], [-1.721, -6.959, 15.415], [1.064, -11.758, 15.423], [-4.429, -2.257, 15.436], [-0.895, -3.265, 17.52], [-0.866, -6.135, 17.572], [-0.94, -8.979, 17.603], [-0.916, -11.793, 17.576], [-1.001, -14.641, 17.603], [-3.683, -3.217, 17.548], [-3.682, -6.082, 17.564], [1.844, -8.945, 17.571], [1.915, -11.878, 17.588], [1.829, -14.738, 17.592], [0.538, -1.814, 19.621], [0.525, -4.669, 19.613], [0.506, -7.531, 19.617], [0.481, -10.398, 19.633], [0.454, -13.264, 19.647], [-2.273, -1.818, 19.612], [-2.29, -4.661, 19.605], [-2.316, -7.53, 19.638], [-2.342, -10.401, 19.626], [-2.362, -13.26, 19.629], [-0.874, -3.237, 21.727], [-0.896, -6.102, 21.727], [-0.919, -8.966, 21.727], [-0.942, -11.831, 21.727], [-0.965, -14.696, 21.727], [-3.686, -3.237, 21.727], [-3.709, -6.102, 21.727], [1.894, -8.966, 21.727], [1.871, -11.831, 21.727], [1.848, -14.696, 21.727], [0.544, -1.805, 23.764], [0.522, -4.67, 23.764], [0.499, -7.534, 23.764], [0.476, -10.399, 23.764], [0.453, -13.264, 23.764], [-2.268, -1.805, 23.764], [-2.291, -4.67, 23.764], [-2.314, -7.534, 23.764], [-2.337, -10.399, 23.764], [-2.36, -13.264, 23.764]]}, "run_times": ["search of a film's placings with PET-MAD (112 atoms): 70 s on 16 vCPUs (AMD EPYC).", "r²SCAN+rVV10 relaxation of a slab, 5 runs (40 to 112 atoms): 51 to 479 s each on 16 vCPUs (AMD EPYC, Intel Xeon)."]}